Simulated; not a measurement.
{"formula": "C6H8N2O6", "space_group": "C2/c", "property": "electric field gradients and quadrupole couplings", "method": {"name": "r²SCAN+rVV10", "program": "dft", "known_error": "In our tests on 74 crystals, 83 quadrupole couplings of various elements lay typically 10% from the measured ones, and within 25% four times in five, though small ones can be far off."}, "notes": ["The gradients are for atoms at rest. Vzz is the tensor's principal value of largest size. A coupling is the size of eQVzz/h, for the isotope's tabulated quadrupole moment Q (Stone, IAEA, INDC(NDS)-0833, 2021). A site's number counts its element's sites in the structure's order.", "Our tests had no ²H, and no ¹⁴N in a molecule. Where water or a CH₃, NH₃ or NH₄ group turns, a measured coupling is an average, and can be far smaller.", "The remaining notes are on the crystal's structure and ground state.", "In a crystal of molecules, the gap in r²SCAN+rVV10 was typically 35 to 45% narrower than by G₀W₀ in our tests."], "structure": {"cell": {"a": 5.251, "b": 12.82, "c": 11.351, "beta": 99.64}, "sites": [["C", "8f", 0.0858, 0.0487, 0.2089], ["C", "8f", 0.0984, 0.2271, 0.216], ["C", "8f", 0.1516, 0.0461, 0.6428], ["H", "8f", 0.0527, 0.2488, 0.5438], ["H", "8f", 0.0731, 0.3485, 0.9123], ["H", "8f", 0.096, 0.3985, 0.4464], ["H", "8f", 0.187, 0.2982, 0.191], ["O", "8f", 0.0058, 0.1163, 0.8839], ["O", "8f", 0.0646, 0.3246, 0.544], ["O", "8f", 0.1198, 0.4582, 0.3879], ["N", "8f", 0.1822, 0.1383, 0.1763]], "relaxed_in": "r²SCAN+rVV10", "starting_structure": "a measured one from the Crystallography Open Database"}, "values": {"sites": {"C1": {"Vzz_1e21_V_per_m2": 2.37, "asymmetry": 0.43}, "C2": {"Vzz_1e21_V_per_m2": 3.48, "asymmetry": 0.7}, "C3": {"Vzz_1e21_V_per_m2": 3.46, "asymmetry": 0.64}, "H1": {"Vzz_1e21_V_per_m2": 3.78, "asymmetry": 0.11, "isotope": "2H", "quadrupole_coupling_size_MHz": 0.261, "highest_NQR_line_MHz": 0.203}, "H2": {"Vzz_1e21_V_per_m2": 2.98, "asymmetry": 0.16, "isotope": "2H", "quadrupole_coupling_size_MHz": 0.206, "highest_NQR_line_MHz": 0.162}, "H3": {"Vzz_1e21_V_per_m2": 1.73, "asymmetry": 0.15, "isotope": "2H", "quadrupole_coupling_size_MHz": 0.119, "highest_NQR_line_MHz": 0.094}, "H4": {"Vzz_1e21_V_per_m2": 2.68, "asymmetry": 0.07, "isotope": "2H", "quadrupole_coupling_size_MHz": 0.186, "highest_NQR_line_MHz": 0.142}, "O1": {"Vzz_1e21_V_per_m2": -14.1, "asymmetry": 0.16, "isotope": "17O", "quadrupole_coupling_size_MHz": 8.74, "highest_NQR_line_MHz": 2.61}, "O2": {"Vzz_1e21_V_per_m2": -13.7, "asymmetry": 0.71, "isotope": "17O", "quadrupole_coupling_size_MHz": 8.48, "highest_NQR_line_MHz": 2.35}, "O3": {"Vzz_1e21_V_per_m2": 12.0, "asymmetry": 0.15, "isotope": "17O", "quadrupole_coupling_size_MHz": 7.46, "highest_NQR_line_MHz": 2.23}, "N": {"Vzz_1e21_V_per_m2": -9.57, "asymmetry": 0.41, "Vzz_axis": "at 57° to its shortest bond (to C)", "isotope": "14N", "quadrupole_coupling_size_MHz": 4.73, "highest_NQR_line_MHz": 4.03}}}, "ground_state": {"method": "r²SCAN+rVV10", "program": "dft", "energy_above_hull_meV_per_atom": 180, "magnetic_order": "none"}, "notes_on_the_results": {"notes": ["By Löwdin's projections, N's p orbital along the axis of Vzz holds 1.57 electrons, and the two across it 1.13 each on average. These counts move charge from anions to cations, so they compare only between sites with like neighbours, and to about 0.03 electron. In our tests such counts followed large changes of a gradient, but not always those of about 10%.", "The remaining notes are on the crystal's structure and ground state.", "Its volume ends 7% smaller than in the measured structure from which it began. The calculation leaves out thermal and zero-point expansion.", "Another structure of this formula, in space group P-1, made of separate C₆H₄O₄N₂ and H₂O groups whose atoms are bonded differently, lies 16 meV per atom below the crystal."]}, "run_times": {"this_property": ["r²SCAN+rVV10 single point with electric field gradients (44 atoms, 120 k-points): 18 s on 16 vCPUs (Intel Xeon).", "r²SCAN+rVV10 single point (44 atoms, 120 k-points): 24 s on 16 vCPUs (Intel Xeon).", "Together these used 11 vCPU-minutes."]}}